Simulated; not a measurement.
{"formula": "RbNaTeBr6", "space_group": "P312", "property": "effective masses", "method": {"name": "r²SCAN+rVV10 without spin–orbit coupling or phonons, as the bare bands' conductivity masses, averaged over each edge's carriers at 300 K", "program": "The DFT code and BoltzTraP2 26.3.1", "known_error": "We have no test on bands as narrow as its holes', whose masses depend strongly on the functional, and whose real carriers often hop as small polarons, while in our tests the electrons' masses of 12 semiconductors were 8% off HSE06's."}, "notes": ["A carrier's mass is the harmonic mean over directions.", "The distance to the next band is the least at one k-point, among the states within 0.1 eV of the edge.", "Spin–orbit coupling on its heavy atoms can change the masses markedly.", "Coordinates of k are in the reciprocal axes of the conventional cell.", "The remaining notes are on the crystal's structure and ground state.", "The gap of a halide in r²SCAN+rVV10 is typically 25 to 35% too narrow, by our tests.", "With spin–orbit coupling a gap in r²SCAN+rVV10 is usually too narrow, so it needn't be nearer the real one than the gap without."], "structure": {"cell": {"a": 7.349, "c": 7.115}, "sites": [["Rb", "1a", 0, 0, 0], ["Na", "1d", "1/3", "2/3", 0.5], ["Te", "1f", "2/3", "1/3", 0.5], ["Br", "6l", 0.382, 0.0201, 0.7245]], "relaxed_in": "r²SCAN+rVV10", "starting_structure": "a calculated one from the Alexandria database"}, "values": {"electron_mass_mₑ": 1.6, "electron_masses_by_direction_mₑ": {"in the ab plane": 2.1, "along c": 1.1}, "electron_density_of_states_mass_mₑ": 2.5, "effective_density_of_conduction_states_at_300_K_per_cm3": 1e+20, "conduction_bottom_at": "near k = (0.33, 0.33, 0.25)", "distance_to_the_next_conduction_band_eV": 0.18, "hole_mass_mₑ": 13, "hole_masses_by_direction_mₑ": {"in the ab plane": 24, "along c": 6.8}, "hole_density_of_states_mass_mₑ": 16, "effective_density_of_valence_states_at_300_K_per_cm3": 1.7e+21, "valence_top_at": "A", "distance_to_the_next_valence_band_eV": 0.31}, "ground_state": {"method": "r²SCAN+rVV10", "program": "dft", "energy_above_hull_meV_per_atom": 55, "magnetic_order": "none"}, "notes_on_the_results": {"notes": ["The valence band comes within 0.02 eV of its top at a point near k = (0.33, 0.33, 0.25) too."]}, "run_times": {"this_property": ["r²SCAN+rVV10 single point with band energies, 2 runs (9 atoms, 36 k-points): 14 s (bands at 33 k-points) and 23 s (bands at 2 k-points) on 4 vCPUs (Intel Xeon).", "r²SCAN+rVV10 single point with band energies, 4 runs (9 atoms, 36 k-points): from 9 s (bands at 184 k-points) to 25 s (bands at 320 k-points) on 16 vCPUs, summing to 72 s.", "BoltzTraP2, band interpolation and Boltzmann transport (9 atoms, 6 bands, 396 irreducible k-points): 8 s on 4 vCPUs (Intel Xeon).", "Together these used 22 vCPU-minutes."]}}